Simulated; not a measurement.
{"formula": "BiRhSe", "space_group": "P2_13", "property": "band gap under pressure", "method": {"name": "r²SCAN, from cells of slightly less and more volume with the shape and atoms relaxed, at 0 K", "program": "dft", "known_error": "In our tests of r²SCAN on nine mostly stiff crystals without moments, the gap's dE/d ln V was on average 1.0 eV from the measured one and its dE/dP 7 meV per GPa, though a soft crystal's error per GPa can be many times that."}, "notes": ["The remaining notes are on the crystal's structure and ground state.", "The ground state's two gaps alone don't show whether spin–orbit coupling has inverted the bands.", "Without spin–orbit coupling, the gap in r²SCAN of a compound of Pb, Bi or Po can be far wider than the real one, as it is in PbTe and Bi₂Te₃.", "With spin–orbit coupling a gap in r²SCAN is usually too narrow, unless the bands are inverted, so it needn't be nearer the real one than the gap without."], "caution": "Some of these results are doubtful; see the notes after them.", "structure": {"cell": {"a": 6.34}, "sites": [["Bi", "4a", 0.3709, 0.3709, 0.3709], ["Rh", "4a", 0.0127, 0.0127, 0.0127], ["Se", "4a", 0.6219, 0.6219, 0.6219]], "relaxed_in": "r²SCAN", "starting_structure": "a calculated one from the Materials Project"}, "values": {"gap_slope_with_pressure_meV_per_GPa": 12.3, "gap_slope_with_log_volume_eV": -1.38, "least_direct_gap_slope_with_log_volume_eV": -0.76, "hydrostatic_bulk_modulus_GPa": 112}, "ground_state": {"method": "r²SCAN", "program": "dft", "energy_above_hull_meV_per_atom": 0, "band_gap_eV": 0.43, "band_gap_with_spin_orbit_eV": 0.32, "magnetic_order": "none"}, "notes_on_the_results": {"notes": ["With 2% less and more volume (steps of 0.02 in ln V), and the shape and atoms relaxed, the pressure changes by +2.35 and −2.12 GPa, which is a bulk modulus of 112 GPa.", "The r²SCAN gap changes by +28 meV when squeezed and by −27 meV when stretched, so dE/d ln V is −1.38 eV and dE/dP is 12.3 meV per GPa.", "The least direct gap changes by +16 meV when squeezed and by −15 meV when stretched, so its dE/d ln V is −0.76 eV and its dE/dP is 6.8 meV per GPa.", "A slope of under 1 eV in the volume is within the method's error, so even its sign is unsure.", "Spin–orbit coupling may invert the bands, and these values, which leave it out, could then be far off."]}, "run_times": {"this_property": ["r²SCAN relaxation in a fixed cell, 3 runs (12 atoms, 250 k-points): from 23 s (3 steps) to 55 s (5 steps) on 16 vCPUs (AMD EPYC), summing to 1.9 min.", "r²SCAN single point with band energies, 3 runs (12 atoms, 5×5×5 k-mesh, bands at 34 k-points): 30 to 31 s each on 4 vCPUs (AMD EPYC), summing to 91 s.", "Together these used 37 vCPU-minutes."]}}